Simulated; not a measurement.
{"formula": "BaZn(BO3)F", "space_group": "P-6", "property": "point defect", "of": {"defect": "Ba vacancy"}, "method": {"name": "r²SCAN supercell at one k-point, searched from several starting structures in PBEsol, corrected for its size, and set against HSE06's band edges", "program": "VASP 6.6.1, with our DFT code for the band edges and the permittivity, and pydefect 0.10.1 for the correction"}, "notes": ["Charges from +2 to −2 were calculated, in a supercell of 56 atoms whose images lie 10.0 Å apart. There, at one mean-value k-point, away from Γ, VASP relaxed 18 defect structures with PBEsol, and then, with r²SCAN, the best at each charge that the defect held. A relaxation stops, often at its first step in the second functional, once it is predicted to gain under 4 meV more in the first or 8 meV in the second, and that gain is counted. One that runs out of steps may have up to 50 meV left. The size correction (after Kumagai and Oba) uses a static permittivity of 8.9 to 11.7 by axis.", "The remaining notes are on the crystal's structure and ground state.", "The gap in r²SCAN is typically 20 to 30% too narrow, by our tests."], "caution": "Some of these results are doubtful; see the notes after them.", "values": {"stable_charges": null, "transition_levels": null, "formation_energy_with_fermi_level_at_valence_band_top_eV": null, "formation_energy_with_fermi_level_in_mid_gap_eV": null}, "structure": {"cell": {"a": 5.062, "c": 4.294}, "sites": [["Ba", "1a", 0, 0, 0], ["Zn", "1d", "1/3", "2/3", 0.5], ["B", "1f", "2/3", "1/3", 0.5], ["O", "3k", 0.3837, 0.074, 0.5], ["F", "1c", "1/3", "2/3", 0]], "relaxed_in": "r²SCAN", "starting_structure": "a measured one from the Crystallography Open Database"}, "ground_state": {"method": "r²SCAN", "program": "our DFT code", "energy_above_hull_meV_per_atom": 8, "magnetic_order": "none"}, "notes_on_the_results": {"notes": ["The band edges are HSE06's, by our DFT code, 5.5 eV apart. Aligned by the mean electrostatic potential, HSE06's valence-band top lies 0.88 eV below r²SCAN's, and its conduction-band bottom 0.38 eV above r²SCAN's, whose gap is 4.21 eV with the supercell's settings. Unless it is said below, a deep level stays put while those edges move, so its depth changes by that edge's shift.", "The defect's levels aren't settled, since at a charge of 0 the whole cell rearranged. Started from the same rearrangement, the perfect supercell gains nothing that matters in PBEsol, so the rearrangement is the defect's own, and reaches too far for this cell.", "The study goes on without counting those runs of the defect, so none of the numbers below is settled. As the Fermi level rises through the gap, the defect's charge goes from 0 to −1, then −2. (0/−1) isn't settled: at a charge of 0, a state that holds its hole may be missing. (−1/−2) lies 1.63 eV above the valence-band top and 3.84 eV below the conduction-band bottom: its hole traps itself on a single O (one with 1 B, 1 Ba and 1 Zn neighbours). That comes from the closed shell's own orbital, counted from the band edge, which avoids the self-interaction that spreads such a carrier. This level moves with that edge, so HSE06's shift is no part of its depth. It isn't known whether the defect can turn positive.", "At a charge of −2, its 6 nearest O (at first 2.79 Å away) move about 0.2 Å outwards, and its 3 nearest F (at first 2.92 Å away) move about 0.2 Å outwards. At a charge of −1 the defect has the trapped hole. 57% of its orbital is on one O, with 20% on another O nearby. The first O's bond to B, of 1.36 Å, lengthens by 0.02 Å, its bond to Zn, of 1.92 Å, lengthens by 0.06 Å, and its bond to Ba, of 2.65 Å, lengthens by 0.32 Å. The O moves 0.26 Å relative to those neighbours.", "Formation energy, not settled: 1.53 eV with the Fermi level in mid-gap (5.13 eV or less at the valence-band top and −3.94 eV at the conduction-band bottom), under the conditions of growth that favour the defect most, with a chemical potential, counted from the element at 0 K, of −5.57 eV for Ba, in equilibrium with O₂ gas at 1000 K and 1 bar, solid BaF₂ from the Materials Project, solid ZnO from the Materials Project, solid Ba₃B₆O₁₁F₂ from the Materials Project and solid Ba₅Zn₂(BO₃)₄F₂ from the Materials Project. Under the conditions that favour it least, it costs 2.17 eV more. Where the energy is below zero, the defect would form until it had moved the Fermi level. These energies put the crystal 8 meV per atom above its competing phases of other formulas, which is within the functional's error, so it is taken as level with them, which narrows the chemical potentials' range or fixes them.", "At a charge of −1 the defect can capture an electron from the conduction-band bottom, which frees 3.84 eV. Its luminescence isn't settled, since its levels aren't, so these numbers are only for information. The atoms then move, by 3.4 amu^½ Å in mass-weighted distance, and give 1.23 eV to phonons, so the emission peaks at 2.61 eV. Of that relaxation, 0.45 eV is the correction for the cell's size, mostly for the ions' polarisation beyond it. The motion and its forces are only those within the cell. By the forces that set off that motion, the phonons' mean energy is 81 meV, and so the Huang–Rhys factor is 15. That makes the band 0.74 eV wide at half its height in the cold, and 0.78 eV at 300 K. The two states' parabolas cross 1.4 eV up, which is the classical barrier to capture without light. Any error in HSE06's gap passes into these energies.", "At a charge of +2 and 0 at least one starting structure didn't settle, or rearranged the whole cell, and is left out. At a charge of 0 or above, the vacancy's holes can bond the anions around it in many ways. So further starting structures brought those anions together, or moved one towards the empty site. The most promising new structures, if any, were also relaxed in r²SCAN, and count where it finds them clearly lower. A still lower one isn't ruled out.", "These further numbers aren't settled. Another state at a charge of 0 isn't counted, since the whole cell rearranged. If it is counted, then by r²SCAN's own states, at 0 and −2, without the trapped one, (0/−2) lies 0.57 eV above the valence-band top."], "on_the_method": {"known_error": "This sort of defect wasn't checked systematically, but donors' levels deeper than 0.1 eV were 0.4 eV from measured ones on average, and anion vacancies' 0.6 eV; formation energies were 0.5 eV off for Schottky and Frenkel pairs, nearly all in halides, and a like calculation of neutral oxygen vacancies was 0.8 eV off."}}, "run_times": {"this_property": ["Our DFT code, r²SCAN single point (7 atoms, 150 k-points): 5 s on 4 vCPUs (Intel Xeon 6975P-C).", "Our DFT code, HSE06 single point with band energies (7 atoms, 80 k-points, bands at 3 k-points): 20 s on 16 vCPUs (AMD EPYC).", "Our DFT code, r²SCAN single point with band energies (7 atoms, 252 k-points, bands at 4 k-points): 7 s on 4 vCPUs (AMD EPYC).", "Our DFT code, r²SCAN DFPT Γ-point phonons, permittivity and Born charges with their ground state (7 atoms, 150 k-points, further k-points of its own for the field's response): 10 s on 16 vCPUs (AMD EPYC).", "pydefect, finite-size charge corrections, 22 runs: 2 to 6 s each on 4 vCPUs (AMD EPYC), summing to 72 s.", "Its runs, timed or not, include those on the perfect crystal, and any on an element, but not those behind its hull of competing phases."]}}